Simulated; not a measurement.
{"formula": "VPd4Cu", "space_group": "Pmmm", "property": "magnetic ground state among collinear orders", "method": {"name": "r²SCAN", "program": "dft", "known_error": "On metals of V to Ni other than oxides and halides in our tests, it told rightly whether a magnet has a net moment or is an antiferromagnet in 82 of 96, made strong magnets' net moments 14% too large on average, and gave moments to 13 of 22 that have no magnetic order. Its competing phases and elements may have used any of our builds. Put on one zero, their energies agreed within 0.13 meV per atom in nine of ten, but about one magnetic run in fifty ended in another state."}, "notes": ["The moments are spins alone, and a site's is that within a sphere whose radius is about 0.4 of its atom's shortest bond.", "A label such as Pd1 counts that element's sites, in the structure's order.", "Plain r²SCAN's moments in the antiferromagnetic metals that we tested were about right where the measured ones are large, but 1 to 2 μB too high where those are about 2 μB or less. Plain r²SCAN also gives moments, small or large, to many metals that have no magnetic order."], "caution": "Some of these results are doubtful; see the notes after them.", "values": {"magnetic_order": "antiferromagnetic", "kind_of_order_is_decided_in_this_method": true, "net_moment_μB_per_formula_unit": 0.0, "site_moments_μB": {"V": [1.49, -1.49], "Pd1": [0.07, -0.07]}, "list_of_orders": [{"order": "spins opposed in all of the V–V pairs at 2.77 Å, all at 3.76 Å and half at 8.14 Å", "energy_meV_per_magnetic_atom": -83}, {"order": "the ground state's order (spins opposed in all of the V–V pairs at 2.77 Å, all at 3.76 Å and none at 8.14 Å)", "energy_meV_per_magnetic_atom": -83}, {"order": "spins opposed in all of the V–V pairs at 2.77 Å, all at 3.76 Å and all at 8.14 Å", "energy_meV_per_magnetic_atom": -79}, {"order": "spins opposed in all of the V–V pairs at 2.77 Å, none at 3.76 Å and all at 8.14 Å", "energy_meV_per_magnetic_atom": -70}, {"order": "parallel spins", "energy_meV_per_magnetic_atom": 0}]}, "structure": {"cell": {"a": 2.74, "b": 3.813, "c": 8.132}, "sites": [["V", "1a", 0, 0, 0], ["Pd", "2q", 0, 0, 0.3362], ["Pd", "2t", 0.5, 0.5, 0.1639], ["Cu", "1h", 0.5, 0.5, 0.5]], "relaxed_in": "r²SCAN", "starting_structure": "a calculated one from the Alexandria database"}, "ground_state": {"method": "r²SCAN", "program": "dft", "energy_above_hull_meV_per_atom": 32}, "notes_on_the_results": {"notes": ["By their coarse meshes of k-points, the list's energies can be several meV off.", "Spins are opposed in all of the V–V pairs at 2.74 Å and in all at 3.81 Å. The spins form alternating (110) layers, 2.2 Å apart.", "This is the lowest state found from 13 collinear starts. The list's distances and energies, per V, are from rougher runs with fewer k-points, on the structure relaxed from parallel spins. With the two compared states relaxed and with the full k-points, this state lies 92 meV per V below parallel spins. The list leaves out further states, from −67 up."]}}